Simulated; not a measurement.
{"series": "Core levels after a step on α-cristobalite SiO₂(101) with 4.9 single silanols per nm²: first HfCl₄ binds at O–H and loses Cl as HCl; then H₂O replaces the grafted group's Cl with OH, releasing HCl (three times); and in this step MMe₃ binds at the grafted group's O–H and loses Me as CH₄", "what_changes": "the central atom M", "about": "These values are gathered from the members' own records, and the series may have further members that aren't given here. A pair of members is compared in the methods that have both. The methods disagree on it if two put it in opposite orders, each by more than any stated margin, and it's otherwise too close to tell if one is within that margin. Signs are counted likewise. A percentage is null where the mean size is within the margin. Agreement between methods doesn't show that they're right.", "quantities": [{"quantity": "Hf 4f7/2 binding energy from the clean face's vacuum level, in eV", "methods_and_checks": ["Plane-wave PAW DFT in VASP 6.6.1, as the difference of total energies with and without a core hole, corrected on a surface for the hole's periodic images. Each functional takes the same structure, which r²SCAN+rVV10 in our DFT code relaxed, mostly from a learned potential's proposal. Each element's binding energies are tied to one measured line, so the functionals' agreement on their size shows little, and it's their changes between members that test them. The runs have a frozen core, and on our test molecules r²SCAN's 2p shifts of Al, Si, P and S were on average 6 to 7% larger than all-electron PySCF's, by up to 0.6 eV, and some metals' were off by as large a share or more. A small shift whose initial- and final-state parts nearly cancel can be off by a larger one. A member with unlike atoms of an element gives the sort that its note names. Unless the quantity names an element, that atom can be of another element from one member to the next, as the one that binds comes first. Outside metals each face has its own zero, its vacuum level, so a change of binding energy between faces includes that of their potentials, and spectra wouldn't show it as it stands. Members can differ in their site and coverage, and their own records have the known errors."], "members": [{"member": "Al (monomer)", "note": "4f7/2 of Hf in C2H10AlHfO3, bonded to 3 O, and to 4 O of the surface; its own record has a doubt; its sort is unchecked against measurements", "r²SCAN": 22.7, "HSE06": 22.72, "PBEsol": 22.28}, {"member": "Ga", "note": "4f7/2 of Hf in C2H9GaHfO3, bonded to 3 O, and to 2 O of the surface; its sort is unchecked against measurements", "r²SCAN": 22.69, "HSE06": 22.71, "PBEsol": 22.3}, {"member": "In", "note": "4f7/2 of Hf in C2H9HfInO3, bonded to 3 O, and to 2 O of the surface; its sort is unchecked against measurements", "r²SCAN": 22.55, "HSE06": 22.57, "PBEsol": 22.17}], "agreement": {"margin": 0.1, "all methods": {"on_each_member's_sign": {"agree": 3, "disagree": 0}, "on_each_pair's_order": {"agree": 2, "disagree": 0, "too_close_to_tell": 1}}, "HSE06 against r²SCAN": {"on_each_member's_sign": {"agree": 3, "disagree": 0}, "on_each_pair's_order": {"agree": 2, "disagree": 0, "too_close_to_tell": 1}, "mean_difference": 0.02, "mean_absolute_difference_as_percent_of_the_mean_size": 0.1, "mean_absolute_difference_in_changes_between_members_as_percent_of_their_mean_size": null}, "PBEsol against r²SCAN": {"on_each_member's_sign": {"agree": 3, "disagree": 0}, "on_each_pair's_order": {"agree": 2, "disagree": 0, "too_close_to_tell": 1}, "mean_difference": -0.397, "mean_absolute_difference_as_percent_of_the_mean_size": 1.8, "mean_absolute_difference_in_changes_between_members_as_percent_of_their_mean_size": null}}}, {"quantity": "O 1s binding energy from the clean face's vacuum level, in eV", "methods_and_checks": ["Plane-wave PAW DFT in VASP 6.6.1, as the difference of total energies with and without a core hole, corrected on a surface for the hole's periodic images. Each functional takes the same structure, which r²SCAN+rVV10 in our DFT code relaxed, mostly from a learned potential's proposal. Each element's binding energies are tied to one measured line, so the functionals' agreement on their size shows little, and it's their changes between members that test them. The runs have a frozen core, and on our test molecules r²SCAN's 2p shifts of Al, Si, P and S were on average 6 to 7% larger than all-electron PySCF's, by up to 0.6 eV, and some metals' were off by as large a share or more. A small shift whose initial- and final-state parts nearly cancel can be off by a larger one. A member with unlike atoms of an element gives the sort that its note names. Unless the quantity names an element, that atom can be of another element from one member to the next, as the one that binds comes first. Outside metals each face has its own zero, its vacuum level, so a change of binding energy between faces includes that of their potentials, and spectra wouldn't show it as it stands. Members can differ in their site and coverage, and their own records have the known errors."], "members": [{"member": "Al (monomer)", "note": "1s of O in C2H10AlHfO3, bonded to 2 H and Hf; its own record has a doubt; its sort is unchecked against measurements", "r²SCAN": 540.08, "HSE06": 540.1, "PBEsol": 539.89}, {"member": "Ga", "note": "1s of O in C2H9GaHfO3, bonded to H, Ga and Hf; the mean of 1 at 537.39 and 1 at 538.22 in r²SCAN; its sort is unchecked against measurements", "r²SCAN": 537.81, "HSE06": 537.81, "PBEsol": 537.79}, {"member": "In", "note": "1s of O in C2H9HfInO3, bonded to H, Hf and In; the mean of 1 at 537.07 and 1 at 537.91 in r²SCAN; its sort is unchecked against measurements", "r²SCAN": 537.49, "HSE06": 537.49, "PBEsol": 537.48}], "agreement": {"margin": 0.1, "all methods": {"on_each_member's_sign": {"agree": 3, "disagree": 0}, "on_each_pair's_order": {"agree": 3, "disagree": 0}}, "HSE06 against r²SCAN": {"on_each_member's_sign": {"agree": 3, "disagree": 0}, "on_each_pair's_order": {"agree": 3, "disagree": 0}, "mean_difference": 0.00667, "mean_absolute_difference_as_percent_of_the_mean_size": 0.0, "mean_absolute_difference_in_changes_between_members_as_percent_of_their_mean_size": 0.8}, "PBEsol against r²SCAN": {"on_each_member's_sign": {"agree": 3, "disagree": 0}, "on_each_pair's_order": {"agree": 3, "disagree": 0}, "mean_difference": -0.0733, "mean_absolute_difference_as_percent_of_the_mean_size": 0.0, "mean_absolute_difference_in_changes_between_members_as_percent_of_their_mean_size": 6.9}}}, {"quantity": "C 1s binding energy from the clean face's vacuum level, in eV", "methods_and_checks": ["Plane-wave PAW DFT in VASP 6.6.1, as the difference of total energies with and without a core hole, corrected on a surface for the hole's periodic images. Each functional takes the same structure, which r²SCAN+rVV10 in our DFT code relaxed, mostly from a learned potential's proposal. Each element's binding energies are tied to one measured line, so the functionals' agreement on their size shows little, and it's their changes between members that test them. The runs have a frozen core, and on our test molecules r²SCAN's 2p shifts of Al, Si, P and S were on average 6 to 7% larger than all-electron PySCF's, by up to 0.6 eV, and some metals' were off by as large a share or more. A small shift whose initial- and final-state parts nearly cancel can be off by a larger one. A member with unlike atoms of an element gives the sort that its note names. Unless the quantity names an element, that atom can be of another element from one member to the next, as the one that binds comes first. Outside metals each face has its own zero, its vacuum level, so a change of binding energy between faces includes that of their potentials, and spectra wouldn't show it as it stands. Members can differ in their site and coverage, and their own records have the known errors."], "members": [{"member": "Al (monomer)", "note": "1s of C in C2H10AlHfO3, bonded to 3 H and Al; its own record has a doubt; its sort is unchecked against measurements", "r²SCAN": 288.59, "HSE06": 288.63, "PBEsol": 288.68}, {"member": "Ga", "note": "1s of C in C2H9GaHfO3, bonded to 3 H and Ga; its sort is unchecked against measurements", "r²SCAN": 289.4, "HSE06": 289.44, "PBEsol": 289.44}, {"member": "In", "note": "1s of C in C2H9HfInO3, bonded to 3 H and In; its sort is unchecked against measurements", "r²SCAN": 289.49, "HSE06": 289.55, "PBEsol": 289.56}], "agreement": {"margin": 0.1, "all methods": {"on_each_member's_sign": {"agree": 3, "disagree": 0}, "on_each_pair's_order": {"agree": 2, "disagree": 0, "too_close_to_tell": 1}}, "HSE06 against r²SCAN": {"on_each_member's_sign": {"agree": 3, "disagree": 0}, "on_each_pair's_order": {"agree": 2, "disagree": 0, "too_close_to_tell": 1}, "mean_difference": 0.0467, "mean_absolute_difference_as_percent_of_the_mean_size": 0.0, "mean_absolute_difference_in_changes_between_members_as_percent_of_their_mean_size": 2.2}, "PBEsol against r²SCAN": {"on_each_member's_sign": {"agree": 3, "disagree": 0}, "on_each_pair's_order": {"agree": 2, "disagree": 0, "too_close_to_tell": 1}, "mean_difference": 0.0667, "mean_absolute_difference_as_percent_of_the_mean_size": 0.0, "mean_absolute_difference_in_changes_between_members_as_percent_of_their_mean_size": 5.6}}}, {"quantity": "shift from the substrate's own line, of a surface atom that the species has changed, in eV", "methods_and_checks": ["Plane-wave PAW DFT in VASP 6.6.1, as the difference of total energies with and without a core hole, corrected on a surface for the hole's periodic images. Each functional takes the same structure, which r²SCAN+rVV10 in our DFT code relaxed, mostly from a learned potential's proposal. Each element's binding energies are tied to one measured line, so the functionals' agreement on their size shows little, and it's their changes between members that test them. The runs have a frozen core, and on our test molecules r²SCAN's 2p shifts of Al, Si, P and S were on average 6 to 7% larger than all-electron PySCF's, by up to 0.6 eV, and some metals' were off by as large a share or more. A small shift whose initial- and final-state parts nearly cancel can be off by a larger one. A member with unlike atoms of an element gives the sort that its note names. Unless the quantity names an element, that atom can be of another element from one member to the next, as the one that binds comes first. Outside metals each face has its own zero, its vacuum level, so a change of binding energy between faces includes that of their potentials, and spectra wouldn't show it as it stands. Members can differ in their site and coverage, and their own records have the known errors."], "members": [{"member": "Al (monomer)", "note": "1s of surface O bonded to Si, and to Al and Hf of the species; its own record has a doubt; its sort is unchecked against measurements", "r²SCAN": -0.77, "HSE06": -0.76, "PBEsol": -0.73}, {"member": "Ga", "note": "1s of surface O bonded to Si, and to Hf of the species; the mean of 1 at -1.13 and 1 at -0.83 in r²SCAN; its sort is unchecked against measurements", "r²SCAN": -0.98, "HSE06": -0.96, "PBEsol": -0.92}, {"member": "In", "note": "1s of surface O bonded to Si, and to Hf of the species; the mean of 1 at -1.23 and 1 at -0.90 in r²SCAN; its sort is unchecked against measurements", "r²SCAN": -1.07, "HSE06": -1.05, "PBEsol": -1.01}], "agreement": {"margin": 0.1, "all methods": {"on_each_member's_sign": {"agree": 3, "disagree": 0}, "on_each_pair's_order": {"agree": 2, "disagree": 0, "too_close_to_tell": 1}}, "HSE06 against r²SCAN": {"on_each_member's_sign": {"agree": 3, "disagree": 0}, "on_each_pair's_order": {"agree": 2, "disagree": 0, "too_close_to_tell": 1}, "mean_difference": 0.0167, "mean_absolute_difference_as_percent_of_the_mean_size": 1.8, "mean_absolute_difference_in_changes_between_members_as_percent_of_their_mean_size": 3.3}, "PBEsol against r²SCAN": {"on_each_member's_sign": {"agree": 3, "disagree": 0}, "on_each_pair's_order": {"agree": 2, "disagree": 0, "too_close_to_tell": 1}, "mean_difference": 0.0533, "mean_absolute_difference_as_percent_of_the_mean_size": 5.7, "mean_absolute_difference_in_changes_between_members_as_percent_of_their_mean_size": 6.7}}}]}